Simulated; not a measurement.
{"formula": "In(NO3)3", "space_group": "Cc", "property": "vacancy", "of": {"defect": "In vacancy", "charge": 0}, "method": {"name": "r²SCAN supercell, relaxed in a fixed cell", "program": "dft", "known_error": "In 25 pure metals the vacancy's energy was 0.3 eV from the measured one on average and up to 1.1 eV off, and five vacancies other than O's in compounds with a gap were 0.2 to 1.1 eV too low; no alloy or metallic compound was checked, and of magnetic compounds only two oxides, whose O vacancies were 0.3 and 0.9 eV too high."}, "notes": ["Only the neutral defect was calculated, though in a crystal with a gap a charged one may cost less.", "The remaining notes are on the crystal's structure and ground state.", "The gap in r²SCAN is typically 20 to 30% too narrow, by our tests."], "caution": "The crystal's structure or ground state is in some doubt; see the notes after the results.", "values": {"formation_energy_with_its_atom_put_in_its_element_eV": null, "element_as": null, "change_of_net_moment_muB": null}, "structure": {"cell": {"a": 13.713, "b": 7.641, "c": 8.842, "beta": 122.23}, "sites": [["In", "4a", 0, 0.2292, 0], ["N", "4a", 0.0294, 0.4918, 0.7616], ["N", "4a", 0.2309, 0.162, 0.1845], ["N", "4a", 0.4321, 0.4388, 0.6996], ["O", "4a", 0.0424, 0.3321, 0.8116], ["O", "4a", 0.0559, 0.3864, 0.3635], ["O", "4a", 0.1615, 0.0593, 0.0649], ["O", "4a", 0.1908, 0.2958, 0.2156], ["O", "4a", 0.3361, 0.1312, 0.2678], ["O", "4a", 0.3648, 0.3312, 0.5858], ["O", "4a", 0.4074, 0.5103, 0.8023], ["O", "4a", 0.4879, 0.0118, 0.5952], ["O", "4a", 0.5246, 0.4723, 0.7075]], "relaxed_in": "r²SCAN", "starting_structure": "a calculated one from the Alexandria database"}, "ground_state": {"method": "r²SCAN", "program": "dft", "energy_above_hull_meV_per_atom": 0, "magnetic_order": "none"}, "notes_on_the_results": {"notes": ["Its energy isn't settled. Of the 76 atoms over 5.0 Å away, it moves 24 by more than the 0.5 Å that is allowed. The largest such move is O's 1.32 Å, so the supercell may be too small for it, or the crystal unstable. In a supercell of 104 atoms that repeats every 11.7 Å, the calculation gave 6.46 eV for the vacancy, against tetragonal In (space group I4/mmm). The cell's net moment changed by 1.00 μB. A lone vacancy's energy in this crystal may be very different, so nothing here counts as a value. A learned potential (PET-OMat) finds the crystal itself ready to distort, which may be its own error, so DFT started from the undistorted crystal. There was no general search for other minima, and one may be lower. Eight further starting structures for DFT had a new bond between two of the vacancy's anions, or one anion moved into the empty site. One of the second kind gave the lowest form.", "The remaining notes are on the crystal's structure and ground state.", "The crystal's relaxation moved far from the starting structure."]}, "run_times": {"this_property": ["The learned potential PET-OMat, relaxations of a supercell with a vacancy (103 atoms, 1 defect position): 2.6 min on 16 vCPUs (AMD EPYC).", "r²SCAN relaxation in a fixed cell, 19 runs (4 k-points): from 77 s (103 atoms, 33 steps) to 8.6 min (103 atoms, 51 steps) on 16 vCPUs, summing to 65 min.", "r²SCAN single point, 22 runs: from 21 s to 1.8 min (both of those: 103 atoms, 4 k-points, spin-polarised) on 16 vCPUs, summing to 21 min.", "r²SCAN single point, 2 runs (26 atoms): 22 s (16 k-points) and 46 s (48 k-points) on 4 vCPUs (Intel Xeon).", "Together these used 24 vCPU-hours.", "Its runs, timed or not, include those on the perfect crystal, but not any shared ones behind its element's energy."]}}